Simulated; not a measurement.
{"step": "HCOOH* → CHOH* + O*", "covered_by": "CO*, 10 in the cell, or 9.0 a nm²", "face": "Mo(321)", "about": "Part of a network of reactions for the thermal atomic layer deposition of Mo on itself. The slab was cut from the crystal at rev-vdW-DF2's lattice (a = 3.149 Å), and is 8.2 Å thick, with its lowest 45% of atoms held. It has narrow (110) terraces, between close-packed steps. In rev-vdW-DF2's tests of this slab with Cl, CO and an adatom, a finer k-mesh than the energies' moved an energy of adsorption by up to 0.02 eV (0.9%), a wider cell (where the site was the same) by 0.010 eV (0.5%), and more held layers by 0.007 eV (0.4%), where the percentages are of those energies' mean size.", "method": "Plane-wave PAW DFT in our DFT code. rev-vdW-DF2 made the structures and vibrations, from starts that learned potentials proposed, and r²SCAN+rVV10, optB88-vdW and RPBE are single points on those structures. optB88-vdW is close kin to rev-vdW-DF2, so their agreement shows little. RPBE has no dispersion, so it binds large fragments too weakly, to the slab and to each other. A star marks what is adsorbed. Energies are electronic, with no zero-point energy unless they say so. PET-MAD ran with D3 dispersion. The slab is Mo66, with its lowest 30 atoms held, in a cell of 1.11 nm² by 25 Å, with a dipole correction. Its k-mesh is 2×2 shifted for structures and 3×3 for energies, which are extrapolated from a Gaussian smearing of 0.2 eV. Each energy had a search for lower electronic states. rev-vdW-DF2's also tested for a magnet, and the other methods have spin only where it found one. In a bond or a structure the slab's atoms are marked (s) and the layer's (l), and z is from the slab's highest atom under the layer alone. Atoms count as bonded within 1.22 times the sum of their covalent radii plus 0.1 Å, and hollows of different stacking aren't told apart. Wavenumbers are with the slab held still, so by the reduced mass the stretch of a bond to one of its atoms is too low, by up to about half where that atom is much the lighter. The layer is held still too, so the stretch of a heavy atom's bond to one of its light atoms can be several times too low. The layer's copies are spectators, and whatever the equation names is added to them. Every structure has that same count, which stay whole on the slab but are arranged anew, and its energy is taken against the layer alone, as its own search arranged it, which needn't be the lowest way. What is added can squeeze the spectators into the rest of a small cell, which can cost more than on a wide face at this coverage. Only a metal atom that is added, bare or in a complex, may bond to spectators, and not if one of its ligands is their like. Any other bond to one counts as another species, and so as another step. Whether such a layer would form, or last at a process's temperature, isn't tested here. Each reactant and product is at its lowest found, in a cell of its own with the whole layer.", "the_layer_alone_in_rev-vdW-DF2": {"copies_by_their_bonds": {"C to 4 Mo; O to 1 Mo": 3, "C to 3 Mo; O to 2 Mo": 2, "C to 1 Mo": 2, "C to 2 Mo; O to 1 Mo": 1, "C to 3 Mo": 1, "C to 3 Mo; O to 1 Mo": 1}}, "search": "The learned potential PET-MAD began 18 scans and 40 guesses with the bonds half made, tried tops in 80 further arrangements of the spectators, and refined the lowest. DFT tried 3 of its lowest paths, and a lower one may exist. Moves between sites, of the spectators too, are taken to be faster than the step.", "known_errors": ["Against 15 barriers of small molecules on Ru, Rh, Ir and NiAl, derived from measurements (three are those of functionals that match molecular beams, one of them RPBE), the mean absolute error was 0.41 eV (46% of the mean size) in rev-vdW-DF2, 0.50 (55%) in r²SCAN+rVV10, 0.35 (39%) in optB88-vdW and 0.16 (18%) in RPBE. On average rev-vdW-DF2 put the 7 from the gas 0.56 eV (77%) too low, the 5 splittings on the surface 0.29 eV (31%) too low and the 3 recombinations 0.28 eV (22%) too high. In rev-vdW-DF2, 29 differences between them of over 0.2 eV (0.87 on average) were 58% off, and 86% had the right sign. So rev-vdW-DF2 missed our pass mark (0.2 eV and 25%, with differences under 50% off and 85% right in sign). RPBE met it. Trends between faces are barely tested. No measured case had a halogen, a precursor or a large ligand, or was on Mo or a silicide.", "That check is of clean faces. Among spectators only two values were checked, water's binding among O on Ru and CO's barrier to burning among O on Rh (with 0.44 of a layer, against the measured 0.5), and the mean absolute error was 0.18 eV (20% of the mean size) in rev-vdW-DF2, 0.33 (37%) in r²SCAN+rVV10, 0.18 (21%) in optB88-vdW and 0.27 (30%) in RPBE. These are too few for a pass.", "A lower arrangement may exist. A fragment that is no step's reactant has seldom had such a start.", "Of 161 random states and tops on covered faces, a search twice as long from another seed found one lower by over 0.1 eV for 29 (18%), by 1.12 eV at most, and only a higher one for 25. It found one for 1 of the 2 that had none.", "In 14 random cases with no spin in the narrower cells, VASP's r²SCAN+rVV10 gave the saddles' heights over their two ends within 0.008 eV of this program's on average (1.0% of their mean size), and 0.04 eV at worst."], "outcome": "The top is a saddle that was converged on DFT's forces, with a negative curvature along its mode. DFT relaxations from its two sides gave the structures before and after it. Those could stop at 0.05 eV/Å, so either may be a shelf and no true minimum.", "top_above_the_reactants_eV": {"covered": {"rev-vdW-DF2": 0.59, "r²SCAN+rVV10": 0.72, "optB88-vdW": 0.34, "RPBE": 0.29, "range": "0.43 eV, 89% of their mean size (0.38 eV without RPBE)"}, "clean": {"rev-vdW-DF2": 0.4, "r²SCAN+rVV10": 0.44, "optB88-vdW": 0.39, "RPBE": 0.89}}, "top_above_the_free_molecule_eV": {"covered": {"optB88-vdW": -0.89, "RPBE": 0.26, "signs": "differ, but only by RPBE's"}, "clean": {"rev-vdW-DF2": -1.36, "r²SCAN+rVV10": -1.6, "optB88-vdW": -1.37, "RPBE": -0.18}}, "top_above_the_products_eV": {"covered": {"rev-vdW-DF2": 1.39, "r²SCAN+rVV10": 1.54, "optB88-vdW": 1.02, "RPBE": 0.29, "range": "1.25 eV, 118% of their mean size (0.52 eV without RPBE)"}, "clean": {"rev-vdW-DF2": 1.51, "r²SCAN+rVV10": 1.57, "optB88-vdW": 1.49, "RPBE": 1.65}}, "reaction_energy_eV": {"covered": {"rev-vdW-DF2": -0.8, "r²SCAN+rVV10": -0.82, "optB88-vdW": -0.68, "RPBE": 0.0, "range": "0.82 eV, 143% of their mean size (0.14 eV without RPBE)", "signs": "too near zero to tell"}, "clean": {"rev-vdW-DF2": -1.11, "r²SCAN+rVV10": -1.12, "optB88-vdW": -1.1, "RPBE": -0.76}}, "rise_of_the_top_from_the_clean_face_eV": {"r²SCAN+rVV10": 0.95, "optB88-vdW": 0.48, "RPBE": 0.44, "signs": "agree"}, "rates": {"about": "By transition-state theory, at kT/h over the highest in free energy of the top and the two sides, with no tunnelling, diffusion or count of equivalent paths. Where two fragments meet, a constant is per site, and is to be multiplied by both coverages. The adsorbate's atoms vibrate harmonically on a rigid slab, with imaginary modes and those under 50 cm⁻¹ raised to that, which understates the entropy of what is loosely bound. They leave out the layer's own vibrations and the entropy of its arrangements.", "°C": [200, 300, 400], "forward": {"rev-vdW-DF2_zero_point_change_to_the_top_eV": -0.06, "rev-vdW-DF2_prefactor_over_the_top_at_300_°C_per_s": "1.7e+12", "log10_rate_constant_per_s": {"rev-vdW-DF2": [6.5, 7.6, 8.3], "r²SCAN+rVV10": [5.1, 6.4, 7.3], "optB88-vdW": [9.1, 9.7, 10.2], "RPBE": [9.7, 10.2, 10.6], "range": [4.6, 3.8, 3.3], "range_without_RPBE": [4.0, 3.3, 2.9]}}, "backward": {"rev-vdW-DF2_zero_point_change_to_the_top_eV": 0.01, "rev-vdW-DF2_prefactor_over_the_top_at_300_°C_per_s": "7.9e+12", "log10_rate_constant_per_s": {"rev-vdW-DF2": [-2.0, 0.6, 2.4], "r²SCAN+rVV10": [-3.6, -0.7, 1.3], "optB88-vdW": [1.9, 3.9, 5.2], "RPBE": [9.7, 10.3, 10.7], "range": [13.3, 11.0, 9.4], "range_without_RPBE": [5.5, 4.6, 3.9]}}, "from_the_gas": {"about": "Of an ideal gas that is trapped at every collision, and then either leaves or takes this step, on 15 sites a nm². It assumes a free way to where the path begins, which may be a ready hole in the layer, so the real chance may be orders of magnitude lower.", "collisions_per_site_and_s_at_10_Pa": [12000.0, 11000.0, 10000.0], "log10_chance_per_collision_if_the_way_in_is_free": {"rev-vdW-DF2": [0.0, 0.0, -0.1], "r²SCAN+rVV10": [0.0, -0.1, -0.3], "optB88-vdW": [0.0, 0.0, 0.0], "RPBE": [-7.7, -7.2, -6.8], "range": [7.7, 7.2, 6.8], "range_without_RPBE": [0.0, 0.1, 0.3]}}}, "in_rev-vdW-DF2": {"apart": {"HCOOH*": "O to 2 Mo", "CHOH*": "C to 3 Mo; O to 2 Mo", "O*": "O to 3 Mo"}, "along_the_path": {"before": {"eV_against_the_top_on_the_structures_mesh": -0.16, "parting_O1–C2_Å": 1.47, "bonded": "O to 3 Mo; C to 2 Mo; O to 1 Mo"}, "top": {"eV_against_the_top_on_the_structures_mesh": 0.0, "parting_O1–C2_Å": 1.82, "bonded": "O to 3 Mo; C to 1 Mo; O to 1 Mo"}, "after": {"eV_against_the_top_on_the_structures_mesh": -0.35, "parting_O1–C2_Å": 2.47, "bonded": "O to 3 Mo; C to 2 Mo; O to 1 Mo"}}, "at_the_top": {"bonds_to_the_slab_Å": {"O1–Mo(s)": [2.07, 2.11, 2.13], "C2–Mo(s)": [2.2], "O4–Mo(s)": [2.33]}, "own_bonds_Å": {"C2–H3": 1.1, "C2–O4": 1.38, "O4–H5": 0.99}, "bader_charge_e": -1.07, "bader_charges_e": {"O1": -1.02, "C2": 0.37, "H3": 0.11, "O4": -1.13, "H5": 0.6}, "work_function_eV": {"the_layer_alone": 5.98, "with_it": 5.82}, "wavenumbers_cm-1": "373i 167 228 261 342 371 405 445 522 1038 1056 1126 1280 2966 3461", "to_the_nearest_spectators_Å": ["H5–O(l) 2.72", "O1–C(l) 2.90", "H3–O(l) 2.97"], "structure_Å": "O1 0.00 0.00 0.29; C2 0.91 1.54 0.63; H3 0.22 1.79 1.45; O4 2.12 1.03 1.07; H5 2.08 0.39 1.82; Mo(s) 0.12 0.53 -1.74; Mo(s) -2.06 -0.35 -0.09; Mo(s) 0.22 -2.00 -0.22; Mo(s) 1.11 2.95 -1.04; Mo(s) 3.10 1.11 -1.04; O(l) 2.29 -2.12 0.80; C(l) -2.47 0.74 1.61; O(l) -1.77 3.91 0.88"}}, "doubts": ["The barrier to getting through the layer from the gas has no estimate here, and may be what limits this step."], "notes_on_the_results": {"doubts": ["HCOOH*, with the layer, moves an atom of the slab by about 0.76 Å, so it doesn't simply lie on the face as that was cut."]}, "run_times": ["a search for a fragment's layers with the learned potential PET-MAD (110 atoms): 4,876 s on 16 vCPUs (AMD EPYC).", "anneals by molecular dynamics, and relaxations with a learned potential, and not DFT (86 atoms): 76 s on one shared H100.", "relaxations with a learned potential, and not DFT (86 atoms): 1 s on one shared H100.", "rev-vdW-DF2 relaxation of a slab in our DFT code, 5 runs (86 atoms): 159 to 811 s each on 16 vCPUs (AMD EPYC, Intel Xeon).", "rev-vdW-DF2 single point on a slab in our DFT code, with a search for lower electronic states, 3 runs (86 to 91 atoms): 34 to 490 s each on 16 vCPUs (AMD EPYC).", "a search for a fragment's poses with the learned potential PET-MAD (71 atoms): 361 s on 16 vCPUs (Intel Xeon).", "a search for a step's saddles with the learned potential PET-MAD, 2 runs (71 to 91 atoms): 715 to 1,361 s each on 16 vCPUs (AMD EPYC, Intel Xeon).", "a search for a fragment's poses among spectators with the learned potential PET-MAD (91 atoms): 726 s on 16 vCPUs (AMD EPYC).", "rev-vdW-DF2 search for a saddle and its ends in our DFT code, with the learned potential PET-MAD choosing the steps (91 atoms): 738 s on 16 vCPUs (AMD EPYC).", "r²SCAN+rVV10 single point on a slab in our DFT code, with a search for lower electronic states, 2 runs (86 to 91 atoms): 206 to 530 s each on 16 vCPUs (AMD EPYC, Intel Xeon).", "optB88-vdW single point on a slab in our DFT code, with a search for lower electronic states, 2 runs (86 to 91 atoms): 91 to 126 s each on 16 vCPUs (AMD EPYC).", "RPBE single point on a slab in our DFT code, with a search for lower electronic states, 2 runs (86 to 91 atoms): 48 to 72 s each on 16 vCPUs (AMD EPYC).", "rev-vdW-DF2 force constants of an adsorbate by finite differences in our DFT code (91 atoms): 729 s on 16 vCPUs (Intel Xeon)."]}